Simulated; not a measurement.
{"formula": "K2Pu2Cl7", "space_group": "Cmmm", "property": "relaxed structure and formation energy", "method": {"name": "r²SCAN+U (U = 1 eV on Pu)", "program": "dft", "known_error": "On 18 oxides and halides of Np and Pu in our tests, each left out of the fit of its elements' energies, it missed measured formation enthalpies by 0.04 eV per atom on average, but, partly against estimated enthalpies, it put some halides 0.05 to 0.27 too low."}, "notes": ["A learned potential took the relaxation's first steps, and DFT finished it. No distortion of lower symmetry was looked for, except any that an order of spins or orbitals brings, so the crystal may be unstable against one.", "The values with spin–orbit coupling rest on a further run, with no atom moved and the spins started along c. All the others leave it out.", "The hull is built from a list of measured and predicted phases of these elements, in the same method. Most of those were relaxed by a learned potential and then loosely by DFT, which in a few left the potential's cell as it was.", "The energies of the metals with a U, and of O₂, F₂ and Cl₂, each have a shift that is fitted to measured formation enthalpies.", "The density takes Pu's mass number as 244.", "A label such as Cl1 counts that element's sites, in the structure's order.", "The formation energy is relative to bcc K, Pu's fitted energy and Cl₂'s fitted energy.", "Our list of phases has no other structure of this formula, so none was compared.", "In our tests, r²SCAN+U put plutonium's dihalides, Pu₂Cl₅ and Pu₂Br₅ 40 to 110 meV per atom below mixtures of the metal and the trihalide. That is doubtful, since a study of the phase diagram of Pu and PuCl₃ found no lower chloride (Los Alamos report LADC-5728).", "The moments on plutonium are the spins alone, without the orbital moment, which opposes the spin and is usually as large or larger. The real moments on plutonium, and their order, may be quite different, and in many such metals they vanish. With five 5f electrons plutonium's real moment is about 1 μB at most, and with six it is zero, so a larger spin here doesn't mean a larger real moment.", "Plutonium has no stable isotope, so this crystal is radioactive.", "The formation energy isn't corrected for spin–orbit coupling.", "r²SCAN+U can choose the wrong magnetic order, or give one to a crystal that really has none."], "caution": "Some of these results are doubtful; see the notes after them.", "values": {"formation_energy_eV_per_atom": -2.356, "energy_above_hull_meV_per_atom": 15, "band_gap_eV": 0.0, "states_at_fermi_level_per_eV_per_atom": 0.74, "unenhanced_sommerfeld_coefficient_mJ_per_K2_per_mol_of_atoms": 1.73, "density_g_per_cm3": 3.92, "volume_Å3_per_atom": 31.33, "magnetic_order": "ferromagnetic", "kind_of_order_is_decided_in_this_method": false, "net_moment_μB_per_formula_unit": 11.0, "band_gap_with_spin_orbit_eV": 0.0, "states_at_fermi_level_with_spin_orbit_per_eV_per_atom": 0.8, "dimensions_of_bonding": 3, "is_polar": false, "nearest_neighbours_Å": {"Pu–Cl": 2.86, "K–Cl": 3.04}, "neighbours": {"K": "6 Cl (2 at 3.04 and 4 at 3.21 Å)", "Pu": "7 Cl (2 at 2.86, 4 at 2.89 and 1 at 2.90 Å)", "Cl1": "2 Pu at 2.90 Å (180° apart)", "Cl2": "2 Pu at 2.86 Å and 2 K at 3.04 Å", "Cl3": "2 Pu at 2.89 Å (105° apart) and 2 K at 3.21 Å"}, "lowest_mixture_of_other_formulas": [{"formula": "K2PuCl5", "space_group": "Pnma", "share_of_atoms": 0.727, "formation_energy_eV_per_atom": -2.403, "structure_is_from": "the Materials Project"}, {"formula": "Pu2Cl5", "space_group": "C2/c", "share_of_atoms": 0.255, "formation_energy_eV_per_atom": -2.451, "structure_is_from": "OQMD"}, {"formula": "Pu", "share_of_atoms": 0.018}], "energy_above_that_mixture_meV_per_atom": 15}, "structure": {"cell": {"a": 9.091, "b": 10.419, "c": 7.276}, "sites": [["K", "4g", 0.2555, 0, 0], ["Pu", "4j", 0, 0.2219, 0.5], ["Cl", "2c", 0.5, 0, 0.5], ["Cl", "4k", 0, 0, 0.2693], ["Cl", "8m", 0.25, 0.25, 0.2579]], "relaxed_in": "r²SCAN+U (U = 1 eV on Pu)", "before_relaxation": {"source": "a calculated one from the Alexandria database", "space_group": "Cmmm", "cell": {"a": 9.094, "b": 10.388, "c": 7.382}, "sites": [["K", "4g", 0.2531, 0, 0], ["Pu", "4j", 0, 0.2223, 0.5], ["Cl", "2c", 0.5, 0, 0.5], ["Cl", "4k", 0, 0, 0.274], ["Cl", "8m", 0.25, 0.25, 0.2618]]}}, "notes_on_the_results": {"notes": ["The states at the Fermi level are averaged over about 0.1 eV. Its bands overlap so little that this average may be what gives it most of them, so they and the Sommerfeld coefficient are only rough.", "Through its 7 Cl, Pu shares edges with 3 Pu, and a corner with 1 Pu. That count leaves out K.", "The lowest calculated mixture of competing phases rests on the fitted energy of Pu, with which that metal's compounds can be off by 1 eV for each of its atoms. Alloys and other metal-rich compounds of Pu are left out in r²SCAN+U, and one of them might lower the mixture.", "The magnetic order is undecided, since the lowest states are too close to rank with confidence.", "Occupations of the f shells' natural orbitals, out of 1 for each spin, with U = 1 eV on Pu: Pu, majority 1.00 × 3, 0.99 × 2, 0.51, 0.05 and minority 0.03, 0.01 × 6. These 5f orbitals are found without spin–orbit coupling, which would mix them, so the real states are combinations of them.", "The electrons with a U may settle in several states, and this is the lowest that a search found in this cell.", "Any gap is under 0.05 eV, as the valence and conduction bands touch or nearly do.", "The crystal comes out as a metal with its U, which suits insulators: a U favours moments, and an order of charges or orbitals that would open a gap can be missed."]}, "run_times": {"relaxation_and_ground_state": ["The learned potential PET-OMat, first guess at the structure, which DFT may not use (11 atoms): 7 s on 4 vCPUs (AMD EPYC).", "r²SCAN+U single point, 9 runs (11 atoms, spin-polarised): from 20 s (3×3×3 k-mesh, light settings) to 78 s (96 k-points, light settings) on 4 vCPUs (Intel Xeon), summing to 7.5 min.", "r²SCAN+U single point, 14 runs (spin-polarised): from 17 s (22 atoms, 48 k-points, light settings) to 3.9 min (44 atoms, 32 k-points, light settings) on 16 vCPUs (Intel Xeon), summing to 11 min.", "r²SCAN+U search for the lowest filling of the orbitals, 2 runs (11 atoms, 8 k-points, spin-polarised, light settings): 15 to 18 s each on 4 vCPUs (Intel Xeon).", "r²SCAN+U relaxation (11 atoms, 128 k-points, spin-polarised, 7 steps): 3.0 min on 16 vCPUs (Intel Xeon).", "r²SCAN+U single point with band energies, 2 runs (11 atoms, 288 k-points, spin-polarised): 64 s (bands at 23 k-points) and 77 s (bands at 139 k-points) on 16 vCPUs (Intel Xeon).", "r²SCAN+U single point with density of states (11 atoms, 64 k-points, 512-point k-mesh for the density of states, spin-polarised): 36 s on 16 vCPUs (Intel Xeon).", "r²SCAN+U+SOC single point with density of states (11 atoms, 64 k-points, 512-point k-mesh for the density of states): 3.9 min on 16 vCPUs (Intel Xeon).", "Together these used 6.1 vCPU-hours."]}}